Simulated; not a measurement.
{"what": "The passage of one Re atom through monolayer 1H-MoS₂ with one Mo vacancy.", "series": ["Metals through monolayer 1H-MoS₂ with one Mo vacancy (the metal changes)", "Re through openings in monolayer 1H-MoS₂ (the opening changes)", "Re through sheets with one metal vacancy (the sheet changes)"], "method": "Plane-wave PAW DFT in our DFT code, with a smooth cutoff about 450 eV, Gaussian smearing of 0.01 eV, a dipole correction and a search for lower electronic states at each minimum and top. Structures, and every value that names no other method, are from r²SCAN+rVV10 on Γ alone, at its own lattice constant. The values of HSE06+rVV10, rev-vdW-DF2, RPBE are single points at those structures, and not their own minima or saddles. HSE06's rVV10 has our DFT code's own fitted damping. RPBE has no dispersion. Each value under energies includes the change that r²SCAN+rVV10 gave on a Γ-centred 3×3 k-mesh. The periodic cell is neutral, with one guest, and the sheet free-standing, with no substrate, metal film or field. Energies are static, with no zero-point or thermal terms, and with collinear spin and no spin–orbit coupling.", "search": "The learned potential PET-MAD-S 1.6 proposed the structures: it dropped the atom on up to ten spots of each face (or of one, where they're alike) and put it at 16 random places in the sheet, all within 2.4 Å of the defect's middle. The minima and tops given here were then relaxed in r²SCAN+rVV10, with every atom free and the cell fixed, the tops by a climbing elastic band. The atom was also dropped into the widest channel in r²SCAN+rVV10 itself. The path is the lowest over all those hops, which may be joined through copies by symmetry. Hops that looked far lower than the highest weren't climbed. No path was tried on which the atom stays behind in place of one of the sheet's, so a lower route may exist.", "lab_check": "The barriers are unchecked, as we found no measured one for a metal's passage through a known opening. Against related measurements, mostly on supported sheets or bulk crystals, r²SCAN+rVV10 missed two of our marks. Taking a top under the free atom's energy plus 0.3 eV as passable, it gave 4 of 5 reported outcomes (3 of them inferred with DFT's help), but not the only one that was blocked, Au at bilayer silica. For K on graphene it gave a binding 46% (0.46 eV) stronger, and a height just over 7% lower, than those on graphite, against marks of 25% and 7%. It met our marks on 6 bond lengths in graphene's holes (1.2% off on average; 4 are EXAFS fits of N-doped carbon powders) and on adatoms' sites and magnetism (5 of 6 right, but not Co's site).", "known_errors": "The search can miss a lower path or minimum. A second one, with other random starts and twice the effort, moved 5 of 58 random cases' barriers by over 0.1 eV: one down by 0.4 eV (53%), and four up by 8 to 14%. Another learned potential led DFT to a barrier over 0.1 eV lower in 2 of 27 (by 4 to 5%), and to such a deeper minimum in 1 of 28 (by 7% of its binding). Cells about twice as large moved 10 barriers by 0.05 eV on average (1.5% of their mean, but 45% of the smallest), and their binding energies by up to 7%, though the cases that depend most on the k-mesh weren't among them. In 4 cases VASP, on the same structures, differed by up to 0.02 eV in the barrier (at most 8%) and up to 0.13 eV in the binding energy (29% of that one).", "definitions": "A minimum counts if the guest has pulled none of the sheet's atoms from its place and lies within 3.2 Å of the defect's axis, or else only where no other was found. A landing is the lowest such one that an atom dropped from that side relaxed into, which can lie within the sheet, or at which the proposed paths stopped at over 2.1 Å from the middle on that side, if the way from there has the same top. A barrier is the path's top over that landing, so it leaves out the energy to get away again afterwards. The binding energy is the free atom's and the empty sheet's, less that of the deepest minimum that counts, which needn't lie on the path. A height is over the sheet's middle plane, as that lies about the atom. The solid metal is hcp Re.", "empty_sheet": {"cell": "Mo26S54", "unstrained_lattice_constant_A": 3.172, "faces_are_alike": true, "widest_straight_channel_radius_to_the_nuclei_A": 1.92, "cell_moment_muB": {"r²SCAN+rVV10": 0.0, "HSE06+rVV10": 0.0, "rev-vdW-DF2": 0.0, "RPBE": 0.0}, "highest_filled_and_lowest_empty_level_from_the_upper_vacuum_eV": {"r²SCAN+rVV10": [-5.96, -5.46], "HSE06+rVV10": [-6.27, -5.38]}, "about": "This is the lowest form that was found from starts near the plain cut. One whose atoms have hopped to other sites could be lower.", "largest_move_as_the_opening_relaxed_A": 0.09}, "free_atom_moment_muB": {"r²SCAN+rVV10": 5.0, "HSE06+rVV10": 5.0, "rev-vdW-DF2": 5.0, "RPBE": 5.0}, "outcome": "From above the atom relaxes as far as it does from below, so no barrier was found on the way in. What holds it back is the depth of its minimum. In r²SCAN+rVV10 the opening holds the atom 11.8 eV more tightly than the perfect sheet does, so getting away costs more than passing.", "energies": {"barrier_from_above_eV": {"r²SCAN+rVV10": 0.0}, "binding_energy_eV": {"r²SCAN+rVV10": 13.48, "HSE06+rVV10": 13.97, "rev-vdW-DF2": 13.24, "RPBE": 12.03}, "deepest_minimum_over_the_solid_metal_eV": {"r²SCAN+rVV10": -5.52}, "deepest_minimum_over_an_adatom_on_the_perfect_sheet_eV": {"r²SCAN+rVV10": -11.79, "HSE06+rVV10": -12.65, "rev-vdW-DF2": -11.38, "RPBE": -11.06}}, "agreement": {"binding_energy": "The 4 functionals span 1.94 eV (14% of r²SCAN+rVV10's value), and agree on the sign."}, "landing_from_above": {"height_A": -0.0, "nearest_neighbours_A": {"S": [2.38, 2.38, 2.38, 2.38, 2.38, 2.38], "Mo": [3.18, 3.18, 3.18, 3.18, 3.18, 3.18]}, "guest_hirshfeld_moment_muB": 0.24, "guest_bader_charge_e": 1.06, "largest_move_of_a_sheet_atom_A": 0.11, "cell_moment_muB": {"r²SCAN+rVV10": 1.0, "HSE06+rVV10": 1.0, "rev-vdW-DF2": 1.0, "RPBE": 1.0}, "about_the_moments": "On the finer k-mesh r²SCAN+rVV10 gives the cell 0.78 μB, so these moments, and the splitting of any levels, come partly from the coarser one.", "highest_filled_and_lowest_empty_level_from_the_upper_vacuum_eV": {"r²SCAN+rVV10": [-4.59, -4.41], "HSE06+rVV10": [-4.72, -4.29]}}, "structures": {"about": "Cartesian positions in Å, from r²SCAN+rVV10, of the guest and of 24 of the sheet's atoms about its way.", "cell": [[14.276, 8.242, 0.0], [-14.276, 8.242, 0.0], [0.0, 0.0, 17.0]], "empty": ["Mo 3.17 -0.05 0.00", "S -3.13 1.81 1.54", "S -3.13 1.81 -1.54", "S 1.66 -0.96 1.57", "S 1.66 -0.96 -1.57", "Mo -1.54 2.77 0.00", "S 0.00 1.92 1.57", "S 0.00 1.92 -1.57", "Mo 1.54 2.77 0.00", "S 3.13 1.81 1.55", "S 3.13 1.81 -1.55", "S 1.59 4.61 1.55", "S 1.59 4.61 -1.55", "Mo -1.63 -2.72 0.00", "S 0.00 -3.61 1.55", "S 0.00 -3.61 -1.55", "Mo 1.63 -2.72 0.00", "S -3.20 -3.68 1.55", "S -3.20 -3.68 -1.55", "S -4.79 -0.93 1.55", "S -4.79 -0.93 -1.55", "Mo -3.17 -0.05 0.00", "S -1.66 -0.96 1.57", "S -1.66 -0.96 -1.57"], "landing_from_above": ["Re 0.00 0.00 0.00", "Mo 3.18 0.01 0.00", "S -3.18 1.84 1.56", "S -3.18 1.84 -1.56", "S 1.57 -0.91 1.54", "S 1.57 -0.91 -1.54", "Mo -1.60 2.75 0.00", "S 0.00 1.81 1.54", "S 0.00 1.81 -1.54", "Mo 1.60 2.75 0.00", "S 3.18 1.84 1.56", "S 3.18 1.84 -1.56", "S 1.59 4.58 1.56", "S 1.59 4.58 -1.56", "Mo -1.58 -2.76 0.00", "S 0.00 -3.67 1.56", "S 0.00 -3.67 -1.56", "Mo 1.58 -2.76 0.00", "S -3.17 -3.66 1.56", "S -3.17 -3.66 -1.56", "S -4.76 -0.91 1.56", "S -4.76 -0.91 -1.56", "Mo -3.18 0.01 0.00", "S -1.57 -0.91 1.54", "S -1.57 -0.91 -1.54"]}, "run_times": ["relaxation with r²SCAN+rVV10 in our DFT code (3 atoms): 6 s on 8 vCPUs (AMD EPYC).", "starting structures, relaxed by the learned potential PET-MAD-S 1.6 (80 atoms): 63 s on 4 vCPUs (AMD EPYC).", "r²SCAN+rVV10 relaxations in our DFT code, with searches for lower electronic states, 25 runs (80 to 81 atoms): 99 to 829 s each on 16 vCPUs (AMD EPYC).", "a search for resting places and paths, by the learned potential PET-MAD-S 1.6 (81 atoms): 135 s on 8 vCPUs (Intel Xeon).", "single points in our DFT code, with searches for lower electronic states, by r²SCAN+rVV10, rev-vdW-DF2, RPBE, 3 runs (1 to 81 atoms): 41 to 643 s each on 16 vCPUs (AMD EPYC, Intel Xeon).", "HSE06+rVV10 single point in our DFT code, started from r²SCAN+rVV10's, with searches for lower electronic states, 3 runs (1 to 81 atoms): 19 to 50 s each on one H200.", "r²SCAN+rVV10 relaxation of the solid metal in our DFT code (2 atoms): 11 s on 8 vCPUs (AMD EPYC)."]}